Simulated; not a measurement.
{"formula": "Bi", "space_group": "R-3m", "property": "dilute substitutional solute", "of": {"solute": "Ir"}, "method": {"name": "r²SCAN+rVV10 supercell, relaxed in a fixed cell and corrected for its strain", "program": "dft", "known_error": "In pure non-magnetic metals, plain r²SCAN missed 22 measured heats of solution by 0.13 eV on average and up to 0.5, 32 changes of volume by 0.6 Å³ and up to 3.8, with transition metals' the worst, and 18 bindings with a vacancy by 0.07 eV and up to 0.2, and all three heats at saturation were 0.3 to 0.7 eV too high."}, "notes": ["One atom of Ir took the place of one of Bi in a supercell of 50 atoms that repeats every 12.0 Å, and the atoms were relaxed in the fixed cell.", "No site between the atoms was calculated. Each relaxation kept its starting symmetry, so a lower form with less would have been missed. Zero-point motion and the entropy of vibrations are left out.", "The values leave out spin–orbit coupling."], "values": {"replaces": "Bi", "heat_of_solution_from_its_element_eV": 1.7, "heat_of_solution_at_saturation_eV": 1.9, "change_of_volume_Å3_per_solute_atom": -32.3}, "structure": {"cell": {"a": 4.52, "c": 12.042}, "sites": [["Bi", "6c", 0, 0, 0.2336]], "relaxed_in": "r²SCAN+rVV10", "starting_structure": "a measured one from the Crystallography Open Database"}, "ground_state": {"method": "r²SCAN+rVV10", "program": "dft", "energy_above_hull_meV_per_atom": 0, "magnetic_order": "none"}, "notes_on_the_results": {"notes": ["Its heat of solution is 1.70 eV, counted from fcc Ir (space group Fm-3m). At saturation the heat is 1.90 eV, with a chemical potential, counted from the element at 0 K, of −0.21 eV for Ir, in equilibrium with solid IrBi₃ (structure by analogy). That heat depends on how stable solid IrBi₃ really is, for which only a predicted structure was used. The higher that is, the less dissolves.", "Relaxing moves the nearest atoms: 6 Bi by 0.39 to 0.53 Å inwards. By the cell's stress and the host's bulk modulus, each atom of Ir would shrink the crystal by 32.3 Å³, or 91% of a mean atom's volume. For the fixed cell's strain, 0.06 eV has been taken off its energy there. For so large a misfit, larger cells changed the heats by up to 0.2 eV in our tests. The Ir has next to no moment."]}, "run_times": {"this_property": ["Choice of a supercell: 4 s on 16 vCPUs (AMD EPYC).", "r²SCAN+rVV10 single point, 3 runs (2 atoms, 3,125 k-points): 7 to 12 s each on 4 vCPUs (AMD EPYC), summing to 29 s.", "r²SCAN+rVV10 single point, 2 runs (50 atoms): 2.0 min (3×3×3 k-mesh, spin-polarised) and 2.5 min (5×5×5 k-mesh) on 16 vCPUs (AMD EPYC).", "r²SCAN+rVV10 relaxation in a fixed cell, 2 runs (50 atoms, 3×3×3 k-mesh): 1.8 min (5 steps) and 2.1 min (8 steps) on 16 vCPUs (AMD EPYC).", "Together these used 2.3 vCPU-hours.", "Its runs, timed or not, include those on the perfect crystal, but not any shared ones behind its elements' energies and its competing phases."]}}